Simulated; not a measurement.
{"formula": "MnRhGa2", "space_group": "P4/mmm", "property": "plasma frequency and Fermi velocity", "method": {"name": "r²SCAN", "program": "The DFT code and BoltzTraP2 26.3.1", "known_error": "In our tests on 28 metals, its plasma frequencies missed the measured ones by 13% in the median and were mostly too high, most of all in the magnets Fe and FeSn, at 1.7 and 2.6 times the measured."}, "notes": ["BoltzTraP2 interpolated the bands from 774 irreducible k-points. The sums over the Fermi surface are at 300 K, without spin–orbit coupling, averaged over magnetic domains. The plasma frequency is Drude's, unscreened. All electrons are taken to have one mean free path λ, which isn't calculated. Correlations that make electrons heavier are left out.", "These are the figures of the magnetic order that is given, and can change much with that order.", "The remaining notes are on the crystal's structure and ground state.", "r²SCAN can give a metal moments that are too large, or that the real one lacks, and can choose the wrong order."], "caution": "The crystal's structure or ground state is in some doubt; see the notes after the results.", "structure": {"cell": {"a": 3.899, "c": 3.671}, "sites": [["Mn", "1a", 0, 0, 0], ["Rh", "1c", 0.5, 0.5, 0], ["Ga", "2e", 0, 0.5, 0.5]], "relaxed_in": "r²SCAN", "starting_structure": "a calculated one from the Alexandria database"}, "values": {"plasma_frequency_eV": 4.05, "rms_fermi_velocity_1e5_m_per_s": 4.39, "resistivity_times_mean_free_path_1e-16_ohm_m2": 14.5, "lowest_plasma_frequency_eV": 3.67, "highest_plasma_frequency_eV": 4.73, "resistivity_times_mean_free_path_along_best_axis_1e-16_ohm_m2": 10.4, "resistivity_times_mean_free_path_along_worst_axis_1e-16_ohm_m2": 18.0}, "ground_state": {"method": "r²SCAN", "program": "dft", "energy_above_hull_meV_per_atom": 73, "magnetic_order": "antiferromagnetic"}, "notes_on_the_results": {"notes": ["The plasma frequency is 3.67 eV in the ab plane and 4.73 along c, with a root mean square of 4.05. On their own k-mesh, these sums have 0.45 states per eV and atom at the Fermi level.", "The resistivity times λ is 18.0 × 10⁻¹⁶ Ω m² in the ab plane and 10.4 along c, with a harmonic mean of 14.5.", "The remaining notes are on the crystal's structure and ground state.", "The crystal's relaxation moved far from the starting structure.", "In its magnetic order, a distortion strains the crystal by up to 0.3%, which is averaged out in the structure that is given."]}, "run_times": {"this_property": ["r²SCAN single point with band energies, 5 runs (8 atoms, 800 k-points, spin-polarised): from 21 s (bands at 125 k-points) to 51 s (bands at 774 k-points) on 16 vCPUs (Intel Xeon), summing to 2.9 min.", "BoltzTraP2, band interpolation and Boltzmann transport, 3 runs (8 atoms, 10 bands): from 7 s (304 irreducible k-points) to 9 s (774 irreducible k-points) on 4 vCPUs (AMD EPYC), summing to 24 s.", "Together these used 47 vCPU-minutes."]}}